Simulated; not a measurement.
{"material": "amorphous Ta₂O₅", "defect": "Au in place of Ta", "method": "These results are calculated by density functional theory, in the hybrid HSE06 unless a key names another functional. The film is modelled by 6 periodic cells, with no surface, which were chosen from 8 for a low energy and a wide gap. First the learned potential PET-MAD-S 1.6 quenched them from the melt at about 70 K/ps, with springs to keep hot anions from pairing. r²SCAN then aged each by keeping whichever of over 100 local disturbances lowered it, and r²SCAN+rVV10 relaxed it to zero stress. Plain r²SCAN then relaxed its atoms once more. Each site is a random Ta atom of a cell. The film only relaxes about the defect, and isn't melted or annealed with it, so an impurity that was there during growth may be bonded otherwise. Our plane-wave PAW DFT code relaxed each charge at fixed volume and spin, first in r²SCAN (500 eV) from distorted starts and from the neighbouring charges' structures, and then in HSE06 (450 eV) from the best of those, at Γ. Spin–orbit coupling and zero-point motion are left out. Charged cells have Kumagai and Oba's correction, and vertical levels that of Gake et al., both in our own code, with the film's dielectric constants from perturbation theory in r²SCAN, at Γ in one to three of its cells.", "known_error": "In our tests, mostly on vacancies, H and main-group guests in oxides and nitrides, a site's thermodynamic level in HSE06 moved by 0.05 eV in VASP at the same structures (root mean square), by 0.2 in a cell four times as large, and by 0.2 with 60% more starts, which moved a mean of six sites by 0.1. Most hardly moved, and a few by 1 eV or more. Those starts moved HSE06's vertical levels by 0.4 eV, and formation energies in both HSE06 and r²SCAN by 0.2, apart from two sites in Si₃N₄. Where we compared them, HSE06's gaps of such cells lay from about 1.5 eV under measured ones (SiO₂ and AlN) to about 1 over (Nb₂O₅), so whether a level near an edge is in a real film's gap isn't settled.", "check_against_measurements": "In HSE06, eleven vertical levels in amorphous oxides were 0.9 eV from measured absorption, photoemission and detrapping energies (root mean square), which misses our bar of 0.6, though an absorption also has the attraction that these leave out. The error in a change was 1.2 eV, against 2.1 for predicting none. HSE06's thermodynamic levels in two silicate glasses failed against redox potentials in melts: under 80% of pairs were in order, and changes were worse than predicting none. A melt compensates each charge and these cells don't, and the errors follow the defect's charge, by about 1 eV for each unit.", "definitions": "A level is the Fermi level at which two relaxed charges are equal in energy, whatever barrier lies between them. A vertical level keeps the atoms of its first charge, and has no attraction between electron and hole. Each method's edges are its own highest filled and lowest empty levels of the same cell with nothing added. They can be tail states, and they and the film's own traps can lie on the miscoordinated atoms that a fast quench leaves. U is the level at which a charge gains an electron less that at which it loses one. It is given only at sites where every carrier is on or beside the defect, and the spin on the Au changes in both steps with no bond between anions made or broken, so its mean needn't be the difference of the mean levels. A carrier counts as spread if under about half of it lies in a sphere of 15 atoms' volume. So small a cell can't hold a shallow, hydrogen-like state. A state with no unpaired electron is spin-restricted. Each method has its own state of each charge, which is the lowest that it found, except that one with a spread carrier has to be 0.7 eV lower to count, and one with a carrier trapped elsewhere 0.5 eV. Charges that weren't tried can be lower, as the film itself can trap further carriers. A bond is any contact within 0.45 Å of the covalent radii's sum that no third atom bridges at over 80°. Formation energies have the Fermi level at the method's own valence edge, and exchange atoms with fcc Au and bcc Ta. They leave out what the glass itself gained, where undoing the defect shows a gain. If the Au held all the change, its formal valence would be the charge plus 5. An atom's spin or share is that in its Voronoi cell.", "charges_tried": ["0", "−1", "−2", "−3", "−4"], "site": "2 of 6", "place_angstrom": [8.78, 6.74, 11.74], "bonds_of_the_Ta_that_was_there_in_r2scan": "O at 1.91, O at 1.95, O at 1.97, O at 2.00, O at 2.01, O at 2.03 Å", "the_host_cells_atoms_by_number_of_bonds_in_r2scan": {"O": {"2": 39, "3": 36}, "Ta": {"5": 3, "6": 19, "7": 7, "8": 1}}, "structure_before_relaxing_made_from_the_r2scan_host": {"lattice_angstrom": [[10.972, 0.326, 0.178], [0.326, 10.692, 0.306], [0.178, 0.302, 11.403]], "positions_angstrom": {"O1": [9.12, 1.11, 5.41], "O2": [6.64, 9.66, 9.04], "O3": [6.94, 6.23, 7.43], "O4": [2.41, 11.3, 6.2], "O5": [-0.69, 6.85, 5.86], "O6": [0.71, 10.57, 8.87], "O7": [4.7, 2.61, 10.35], "O8": [5.0, 7.22, 8.99], "O9": [5.05, 10.96, 4.93], "O10": [4.13, 5.21, 5.41], "O11": [1.78, 2.2, 9.85], "O12": [7.24, 2.14, 0.61], "O13": [6.12, 8.64, 3.87], "O14": [2.3, 6.56, 7.61], "O15": [3.1, 6.68, 10.69], "O16": [1.21, -0.17, 0.06], "O17": [9.2, 5.9, 4.28], "O18": [11.85, 8.94, 10.78], "O19": [10.72, 2.73, 11.84], "O20": [6.11, 3.66, 3.48], "O21": [3.36, 7.73, 4.37], "O22": [10.75, 1.38, 3.61], "O23": [0.74, 7.41, 3.54], "O24": [1.09, 4.45, 0.43], "O25": [10.9, 8.22, 8.24], "O26": [6.83, 5.93, 4.72], "O27": [7.34, 10.65, 6.46], "O28": [9.76, 2.86, 9.66], "O29": [2.49, 4.42, 9.53], "O30": [5.36, 8.13, 11.57], "O31": [5.08, 6.54, 2.51], "O32": [4.83, 9.87, 7.11], "O33": [9.37, 0.71, 1.64], "O34": [8.5, 4.32, 6.14], "O35": [7.92, 8.31, 6.05], "O36": [9.06, 9.84, 4.25], "O37": [0.17, 4.16, 8.31], "O38": [1.68, 2.04, 1.8], "O39": [10.62, 2.53, 6.91], "O40": [9.73, 5.13, 11.0], "O41": [7.64, 4.14, 8.94], "O42": [5.32, 7.67, 6.09], "O43": [-1.21, 10.54, 10.7], "O44": [2.3, 7.06, 1.43], "O45": [9.37, 5.84, 7.84], "O46": [1.03, 5.11, 5.94], "O47": [9.27, 8.24, 10.52], "O48": [0.05, 4.51, 2.79], "O49": [8.17, 2.11, 7.61], "O50": [3.13, 0.96, 8.37], "O51": [4.05, 9.06, 2.14], "O52": [7.53, 6.54, 10.31], "O53": [1.52, 9.93, 2.88], "O54": [2.13, 5.14, 3.78], "O55": [3.35, 3.11, 3.4], "O56": [2.87, 3.1, 7.06], "O57": [10.34, 6.9, 1.13], "O58": [4.72, 1.64, 1.7], "O59": [1.23, 2.74, 4.7], "O60": [5.44, 5.37, 10.97], "O61": [3.26, 9.29, 9.56], "O62": [6.61, 10.23, 1.36], "O63": [3.38, 4.55, 1.39], "O64": [5.05, 10.72, 10.9], "O65": [4.38, 2.5, 5.35], "O66": [4.72, 4.62, 8.47], "O67": [7.19, 1.25, 9.94], "O68": [7.52, 7.62, 1.45], "O69": [7.94, 5.13, 1.75], "O70": [11.21, 10.17, 6.13], "O71": [0.66, 6.06, 9.71], "O72": [6.82, 1.14, 3.43], "O73": [8.72, 3.01, 3.49], "O74": [9.09, 10.19, 8.16], "O75": [5.35, 1.66, 7.69], "Ta76": [2.46, 8.34, 2.86], "Ta77": [4.45, 6.31, 12.17], "Ta78": [7.82, 4.61, 3.48], "Ta79": [5.12, 9.08, 9.89], "Ta80": [0.24, 5.82, 4.24], "Ta81": [0.33, 6.09, 7.58], "Ta82": [2.77, 3.79, 5.21], "Ta83": [5.98, 8.61, 1.94], "Ta84": [0.95, 6.64, -0.04], "Ta85": [8.39, 6.34, 6.15], "Ta86": [1.78, 3.88, 2.24], "Ta87": [0.42, 0.71, 1.55], "Ta88": [5.6, 1.16, 0.05], "Ta89": [11.29, 4.23, 10.46], "Ta90": [8.83, 1.56, -0.27], "Ta91": [9.37, 9.85, 6.15], "Ta92": [8.68, 1.03, 3.46], "Ta93": [0.26, 1.14, 5.36], "Ta94": [10.26, 9.46, 9.58], "Ta95": [5.11, 2.06, 3.51], "Ta96": [3.45, 2.87, 8.94], "Ta97": [7.32, 11.47, 8.37], "Ta98": [3.45, 6.04, 8.92], "Ta99": [6.5, 5.53, 9.11], "Ta100": [6.09, 9.38, 5.7], "Ta101": [3.84, 0.93, 6.44], "Ta102": [4.97, 6.63, 4.59], "Ta103": [2.15, 10.82, 9.91], "Ta104": [9.28, 3.69, 7.79], "Au105": [8.78, 6.74, 11.74]}}, "gap_in_hse06_ev": 4.84, "gap_in_r2scan_ev": 3.73, "levels": [{"charges": "0/−1", "above_valence_edge_in_hse06_ev": 1.95, "below_conduction_edge_in_hse06_ev": 2.89, "above_valence_edge_in_r2scan_ev": 0.96}, {"charges": "−1/−2", "above_valence_edge_in_hse06_ev": 1.22, "below_conduction_edge_in_hse06_ev": 3.62, "above_valence_edge_in_r2scan_ev": 0.69}, {"charges": "−2/−3", "above_valence_edge_in_hse06_ev": 3.24, "below_conduction_edge_in_hse06_ev": 1.6, "above_valence_edge_in_r2scan_ev": 2.41}, {"charges": "−3/−4", "above_valence_edge_in_hse06_ev": 3.21, "below_conduction_edge_in_hse06_ev": 1.64, "above_valence_edge_in_r2scan_ev": 2.5}, {"charges": "0/−2", "above_valence_edge_in_hse06_ev": 1.59, "below_conduction_edge_in_hse06_ev": 3.26, "above_valence_edge_in_r2scan_ev": 0.83}, {"charges": "−2/−4", "above_valence_edge_in_hse06_ev": 3.23, "below_conduction_edge_in_hse06_ev": 1.62, "above_valence_edge_in_r2scan_ev": 2.45}], "vertical_levels": [{"from_charge": "0", "to_charge": "−1", "above_valence_edge_in_hse06_ev": 4.0, "below_conduction_edge_in_hse06_ev": 0.85}, {"from_charge": "−1", "to_charge": "−2", "above_valence_edge_in_hse06_ev": 2.43, "below_conduction_edge_in_hse06_ev": 2.42}, {"from_charge": "−2", "to_charge": "−1", "above_valence_edge_in_hse06_ev": 0.19, "below_conduction_edge_in_hse06_ev": 4.66}, {"from_charge": "−2", "to_charge": "−3", "above_valence_edge_in_hse06_ev": 4.55, "below_conduction_edge_in_hse06_ev": 0.3}, {"from_charge": "−3", "to_charge": "−2", "above_valence_edge_in_hse06_ev": 1.67, "below_conduction_edge_in_hse06_ev": 3.17}, {"from_charge": "−3", "to_charge": "−4", "above_valence_edge_in_hse06_ev": 4.59, "below_conduction_edge_in_hse06_ev": 0.25}, {"from_charge": "−4", "to_charge": "−3", "above_valence_edge_in_hse06_ev": 1.14, "below_conduction_edge_in_hse06_ev": 3.71}], "u_by_charge_in_hse06_ev": {"−2": 2.02, "−3": -0.04}, "states_in_hse06": [{"charge": "0", "unpaired_electrons": 0, "carriers": "on or beside the defect", "lowest_of_the_charges_tried_at_fermi_levels": "below 1.59 eV", "formation_energy_in_r2scan_ev": 13.19, "bonds_of_the_added_Au": "O at 1.93, O at 1.94, O at 1.99, O at 2.00 Å", "new_bonds_between_anions": ["O47–O57 at 1.44 Å"], "other_minima": [{"uncorrected_energy_over_this_in_hse06_ev": 0.42, "unpaired_electrons": 0}, {"uncorrected_energy_over_this_in_hse06_ev": 0.54, "unpaired_electrons": 0}, {"uncorrected_energy_over_this_in_hse06_ev": 1.04, "unpaired_electrons": 2}], "unpaired_electrons_tried_in_either_method": [0, 2, 4], "starts": {"HSE06": 4, "r²SCAN": 32}, "largest_force_ev_per_angstrom": 0.016, "relaxed_positions_of_atoms_that_moved_over_0.15_angstrom": {"O4": [2.35, 11.3, 6.04], "O6": [0.96, 10.61, 8.74], "O7": [4.96, 2.24, 10.34], "O8": [4.75, 7.06, 8.93], "O11": [2.4, 1.68, 10.23], "O12": [7.5, 2.12, 0.57], "O15": [3.18, 6.55, 10.77], "O16": [1.2, -0.42, 0.14], "O18": [12.25, 8.95, 10.4], "O19": [10.91, 2.66, 11.64], "O20": [6.13, 3.64, 3.68], "O24": [0.97, 4.7, 0.45], "O25": [10.67, 8.07, 8.41], "O29": [2.45, 4.03, 9.6], "O30": [5.43, 7.9, 11.82], "O31": [4.96, 6.24, 2.67], "O33": [9.53, 0.7, 1.52], "O41": [7.7, 4.34, 9.01], "O43": [-1.06, 10.3, 10.65], "O47": [10.17, 7.85, 11.4], "O48": [0.06, 4.67, 2.75], "O49": [8.01, 2.25, 7.55], "O50": [3.08, 0.75, 8.24], "O52": [7.06, 7.25, 9.85], "O53": [1.74, 10.05, 2.98], "O57": [10.71, 7.89, 1.2], "O58": [4.91, 1.65, 1.7], "O60": [5.68, 5.32, 11.08], "O61": [3.82, 9.33, 9.99], "O62": [7.14, 10.45, 1.83], "O63": [3.3, 4.43, 1.3], "O64": [5.93, 10.19, 11.4], "O66": [4.67, 4.52, 8.64], "O67": [7.44, 1.17, 9.92], "O68": [7.66, 7.75, 1.58], "O69": [7.63, 5.08, 1.89], "O71": [0.99, 5.99, 9.61], "O72": [6.84, 1.22, 3.64], "O73": [8.76, 2.98, 3.35], "O74": [9.19, 10.32, 8.15], "Ta76": [2.6, 8.41, 2.85], "Ta77": [4.59, 6.17, 12.26], "Ta78": [7.82, 4.55, 3.62], "Ta79": [5.63, 8.6, 9.98], "Ta83": [6.18, 8.84, 1.84], "Ta84": [1.11, 6.71, -0.08], "Ta88": [5.92, 1.03, 0.18], "Ta90": [8.98, 1.43, -0.39], "Ta91": [9.29, 9.96, 6.07], "Ta92": [8.65, 1.02, 3.3], "Ta94": [10.61, 9.72, 9.32], "Ta96": [3.61, 2.55, 9.02], "Ta98": [3.22, 5.79, 9.0], "Ta99": [6.4, 5.64, 9.06], "Ta103": [2.41, 10.51, 10.04], "Au105": [8.82, 6.58, 12.17]}}, {"charge": "−1", "unpaired_electrons": 1, "carriers": "on or beside the defect", "formation_energy_in_r2scan_ev": 14.15, "correction_included_in_hse06_ev": 0.01, "bonds_of_the_added_Au": "O at 1.94, O at 1.95, O at 1.95, O at 2.00, O at 2.22 Å", "atoms_with_most_spin": [{"atom": "O57", "spin": 0.51, "from_the_added_atom_angstrom": 2.2, "bonds": "Ta at 1.88, Au at 2.22 Å"}, {"atom": "Au105", "spin": 0.3}], "other_minima": [{"uncorrected_energy_over_this_in_hse06_ev": 0.08, "unpaired_electrons": 1}, {"uncorrected_energy_over_this_in_hse06_ev": 0.29, "unpaired_electrons": 1}, {"uncorrected_energy_over_this_in_hse06_ev": 0.69, "unpaired_electrons": 1}], "unpaired_electrons_tried_in_either_method": [1, 3], "starts": {"HSE06": 5, "r²SCAN": 18}, "largest_force_ev_per_angstrom": 0.008, "relaxed_positions_of_atoms_that_moved_over_0.15_angstrom": {"O2": [6.48, 9.79, 8.95], "O3": [6.85, 6.13, 7.3], "O6": [0.82, 10.37, 8.8], "O7": [4.69, 2.13, 10.37], "O8": [4.67, 7.06, 8.87], "O11": [1.9, 1.85, 9.88], "O14": [2.28, 6.38, 7.51], "O15": [3.19, 6.46, 10.84], "O18": [12.0, 8.9, 10.7], "O29": [2.41, 4.09, 9.62], "O30": [5.24, 7.91, 11.75], "O31": [5.08, 6.36, 2.59], "O32": [4.81, 9.84, 6.92], "O40": [9.84, 5.35, 10.92], "O41": [7.67, 4.36, 9.03], "O47": [9.39, 8.12, 10.46], "O49": [8.07, 2.23, 7.66], "O50": [3.11, 0.73, 8.26], "O52": [6.89, 7.26, 9.83], "O57": [10.53, 7.08, 1.34], "O60": [5.75, 5.26, 11.1], "O61": [3.61, 9.27, 9.88], "O62": [6.88, 10.44, 1.83], "O64": [5.74, 10.17, 11.36], "O66": [4.61, 4.52, 8.67], "O68": [7.53, 7.85, 1.28], "O71": [1.03, 6.05, 9.64], "O72": [6.85, 1.3, 3.63], "Ta77": [4.63, 6.1, 12.23], "Ta79": [5.44, 8.66, 9.93], "Ta83": [6.0, 8.8, 1.78], "Ta88": [5.8, 1.0, 0.17], "Ta96": [3.47, 2.58, 8.97], "Ta98": [3.17, 5.82, 9.02], "Ta99": [6.33, 5.63, 9.03], "Ta103": [2.22, 10.56, 9.96]}}, {"charge": "−2", "unpaired_electrons": 0, "carriers": "on or beside the defect", "lowest_of_the_charges_tried_at_fermi_levels": "above 1.59 eV and below 3.23 eV", "formation_energy_in_r2scan_ev": 14.84, "correction_included_in_hse06_ev": 0.17, "bonds_of_the_added_Au": "O at 1.93, O at 1.95, O at 1.97, O at 2.00 Å", "unpaired_electrons_tried_in_either_method": [0, 2], "starts": {"HSE06": 2, "r²SCAN": 18}, "largest_force_ev_per_angstrom": 0.018, "relaxed_positions_of_atoms_that_moved_over_0.15_angstrom": {"O2": [6.44, 9.82, 8.94], "O3": [6.83, 6.1, 7.27], "O6": [0.78, 10.39, 8.78], "O7": [4.69, 2.15, 10.35], "O8": [4.64, 7.06, 8.82], "O11": [1.92, 1.82, 9.89], "O14": [2.25, 6.41, 7.5], "O15": [3.22, 6.44, 10.81], "O18": [12.0, 8.93, 10.64], "O23": [0.86, 7.41, 3.63], "O29": [2.39, 4.07, 9.58], "O30": [5.24, 7.94, 11.74], "O31": [5.07, 6.36, 2.6], "O32": [4.79, 9.82, 6.9], "O40": [9.79, 5.32, 10.94], "O41": [7.65, 4.37, 9.01], "O44": [2.45, 7.09, 1.45], "O47": [9.36, 8.11, 10.49], "O49": [8.04, 2.24, 7.64], "O50": [3.09, 0.71, 8.24], "O52": [6.85, 7.3, 9.73], "O57": [10.75, 7.16, 1.38], "O60": [5.74, 5.31, 11.07], "O61": [3.58, 9.24, 9.86], "O62": [6.94, 10.46, 1.78], "O64": [5.72, 10.2, 11.35], "O66": [4.59, 4.52, 8.65], "O68": [7.49, 7.83, 1.29], "O71": [0.99, 6.04, 9.64], "O72": [6.85, 1.27, 3.62], "Ta77": [4.62, 6.12, 12.23], "Ta79": [5.41, 8.65, 9.91], "Ta83": [6.01, 8.83, 1.76], "Ta84": [1.08, 6.66, 0.06], "Ta88": [5.8, 1.02, 0.15], "Ta96": [3.46, 2.56, 8.96], "Ta98": [3.14, 5.81, 9.01], "Ta99": [6.3, 5.64, 9.01], "Ta100": [6.11, 9.39, 5.55], "Ta103": [2.18, 10.54, 9.93]}}, {"charge": "−3", "unpaired_electrons": 1, "carriers": "on or beside the defect", "formation_energy_in_r2scan_ev": 17.25, "correction_included_in_hse06_ev": 0.36, "bonds_of_the_added_Au": "O at 2.06, O at 2.07, O at 2.07, O at 2.28 Å", "atoms_with_most_spin": [{"atom": "Au105", "spin": 0.57}, {"atom": "O68", "spin": 0.14, "from_the_added_atom_angstrom": 2.1, "bonds": "Ta at 1.80, Au at 2.07 Å"}], "unpaired_electrons_tried_in_either_method": [1], "starts": {"HSE06": 1, "r²SCAN": 18}, "largest_force_ev_per_angstrom": 0.038, "relaxed_positions_of_atoms_that_moved_over_0.15_angstrom": {"O1": [9.24, 1.04, 5.6], "O2": [6.54, 9.93, 8.99], "O3": [6.8, 6.19, 7.21], "O4": [2.48, 11.45, 6.21], "O5": [-0.94, 7.33, 5.84], "O6": [0.79, 10.37, 9.08], "O8": [4.51, 7.29, 8.72], "O14": [2.23, 6.32, 7.05], "O15": [3.03, 6.43, 10.73], "O18": [11.5, 8.64, 11.05], "O23": [0.91, 7.37, 3.74], "O24": [1.39, 4.11, 0.33], "O25": [10.7, 8.47, 8.09], "O26": [6.85, 6.01, 4.6], "O27": [7.07, 10.89, 6.52], "O28": [9.68, 3.08, 9.78], "O29": [2.28, 4.31, 9.31], "O30": [5.23, 8.2, 11.65], "O35": [7.72, 8.44, 6.16], "O36": [9.29, 9.78, 4.51], "O37": [0.0, 4.39, 8.32], "O38": [1.8, 1.81, 1.78], "O39": [10.54, 2.64, 7.07], "O40": [10.56, 5.66, 10.95], "O41": [7.68, 4.62, 9.05], "O45": [9.28, 6.08, 7.69], "O46": [0.42, 5.29, 5.7], "O47": [9.06, 8.15, 10.42], "O48": [0.19, 4.01, 2.73], "O49": [8.04, 2.4, 7.71], "O51": [4.0, 9.21, 2.23], "O52": [6.7, 7.49, 9.65], "O53": [1.31, 9.77, 2.81], "O54": [2.17, 4.97, 3.71], "O55": [3.36, 2.83, 3.42], "O57": [11.03, 6.58, 1.85], "O59": [1.24, 2.86, 4.94], "O60": [5.62, 5.55, 10.97], "O61": [3.32, 9.22, 9.78], "O63": [3.6, 4.47, 1.49], "O65": [4.59, 2.51, 5.34], "O66": [4.54, 4.72, 8.56], "O68": [7.41, 7.63, 1.63], "O69": [8.11, 4.92, 1.84], "O70": [11.47, 10.29, 6.3], "O71": [1.16, 6.53, 9.18], "O72": [6.92, 0.98, 3.5], "O73": [8.72, 2.91, 3.73], "O75": [5.27, 1.82, 7.82], "Ta79": [5.27, 8.88, 9.82], "Ta80": [0.23, 5.68, 3.8], "Ta81": [0.23, 6.29, 7.37], "Ta82": [2.96, 3.69, 5.12], "Ta84": [0.88, 6.32, 0.05], "Ta85": [8.3, 6.54, 6.03], "Ta86": [1.95, 3.65, 2.14], "Ta89": [11.42, 4.02, 10.37], "Ta91": [9.77, 9.64, 6.44], "Ta92": [8.79, 0.92, 3.7], "Ta93": [0.27, 1.3, 5.51], "Ta94": [10.16, 9.39, 9.78], "Ta95": [5.24, 1.93, 3.47], "Ta98": [3.03, 6.09, 8.73], "Ta99": [6.25, 5.81, 8.97], "Ta103": [2.28, 10.75, 9.98], "Ta104": [9.16, 3.95, 7.81]}}, {"charge": "−4", "unpaired_electrons": 0, "carriers": "on or beside the defect", "lowest_of_the_charges_tried_at_fermi_levels": "above 3.23 eV", "formation_energy_in_r2scan_ev": 19.75, "correction_included_in_hse06_ev": 0.73, "bonds_of_the_added_Au": "O at 1.98, O at 2.00 Å", "other_minima": [{"uncorrected_energy_over_this_in_hse06_ev": 0.12, "unpaired_electrons": 0}], "unpaired_electrons_tried_in_either_method": [0, 2], "starts": {"HSE06": 2, "r²SCAN": 16}, "largest_force_ev_per_angstrom": 0.032, "relaxed_positions_of_atoms_that_moved_over_0.15_angstrom": {"O1": [9.23, 1.09, 5.54], "O2": [6.57, 9.91, 8.97], "O3": [6.82, 6.2, 7.23], "O4": [2.48, 11.47, 6.22], "O5": [-0.97, 7.33, 5.8], "O6": [0.9, 10.42, 9.01], "O8": [4.53, 7.29, 8.73], "O10": [4.21, 5.18, 5.26], "O13": [5.91, 8.68, 3.97], "O14": [2.29, 6.23, 7.01], "O15": [3.01, 6.42, 10.73], "O18": [11.52, 8.66, 11.01], "O23": [0.88, 7.37, 3.7], "O24": [1.45, 4.06, 0.33], "O25": [10.85, 8.53, 7.95], "O27": [7.08, 10.89, 6.51], "O28": [9.71, 3.07, 9.78], "O29": [2.31, 4.32, 9.3], "O35": [7.7, 8.44, 6.13], "O36": [9.29, 9.81, 4.45], "O37": [0.04, 4.38, 8.28], "O38": [1.83, 1.79, 1.77], "O39": [10.56, 2.62, 7.07], "O40": [10.7, 5.64, 10.87], "O41": [7.71, 4.61, 9.06], "O44": [2.46, 7.05, 1.39], "O45": [9.32, 6.11, 7.69], "O46": [0.42, 5.31, 5.65], "O47": [9.17, 8.07, 10.03], "O48": [0.2, 3.99, 2.69], "O49": [8.07, 2.39, 7.72], "O51": [4.01, 9.21, 2.28], "O52": [6.71, 7.48, 9.66], "O53": [1.32, 9.77, 2.81], "O54": [2.16, 4.97, 3.7], "O55": [3.35, 2.81, 3.43], "O56": [3.01, 3.08, 6.99], "O57": [11.02, 6.57, 1.81], "O59": [1.23, 2.89, 4.93], "O60": [5.58, 5.55, 10.95], "O61": [3.36, 9.21, 9.8], "O63": [3.63, 4.47, 1.52], "O65": [4.59, 2.53, 5.34], "O66": [4.57, 4.71, 8.55], "O68": [7.53, 7.69, 2.31], "O69": [7.92, 4.93, 1.76], "O70": [11.48, 10.31, 6.18], "O71": [1.2, 6.58, 9.1], "O72": [6.9, 0.97, 3.49], "O74": [9.13, 10.33, 8.11], "O75": [5.31, 1.84, 7.81], "Ta79": [5.31, 8.88, 9.82], "Ta80": [0.21, 5.67, 3.73], "Ta81": [0.25, 6.29, 7.31], "Ta82": [2.96, 3.71, 5.12], "Ta84": [0.86, 6.32, 0.01], "Ta85": [8.3, 6.51, 6.02], "Ta86": [1.97, 3.64, 2.13], "Ta89": [11.45, 4.01, 10.36], "Ta91": [9.78, 9.64, 6.33], "Ta92": [8.79, 0.98, 3.65], "Ta93": [0.27, 1.32, 5.48], "Ta95": [5.23, 1.92, 3.48], "Ta97": [7.34, 11.6, 8.27], "Ta98": [3.05, 6.09, 8.7], "Ta99": [6.27, 5.8, 8.99], "Ta103": [2.34, 10.76, 9.99], "Ta104": [9.19, 3.97, 7.83], "Au105": [8.47, 7.92, 11.9]}}]}